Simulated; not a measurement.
{"formula": "Pu3PN3", "space_group": "R-3", "property": "orbital make-up of the electronic states", "method": {"name": "r²SCAN, with Löwdin's projections of the states", "program": "our DFT code", "known_error": "In our tests on 61 crystals, our DFT code and VASP agreed within 0.05 eV on a centre and 1 point on a share nine times in ten, but another choice of orbitals often changes a share by 10 to 60% of itself, and typically moves a centre by 0.1 eV, or by 0.3 for an early metal's d and 0.7 for a metal's p."}, "notes": ["Our DFT code projects the states on free atoms' orbitals, made orthogonal by Löwdin's method, and our own script averages over energy, so counts and shares are approximate.", "A shell's centre is the mean energy of the middle 80% of its filled states, over all its element's atoms, and its marks are the means around their 10% and 90% points. Its count includes its share of the bonds, so a formally empty shell has one too.", "What a shell has below the lowest energy that is counted, as in the 2s bands of N, O and F, is left out, so its count can be short.", "Energies are from the valence-band top, and states are counted down to −12 eV. A shell may have gaps between its marks, so its centre is a mean and needn't be a level. Weight in a distant band can pull a mark far out, and the centre too.", "In reality the 5f states of Pu are much changed by spin–orbit coupling and by correlation, which are left out, so their figures are only a rough guide.", "The shares of the highest filled and the lowest empty state are means over any states that are degenerate with them. Those within 0.3 eV can differ, since a flatter band nearby can outweigh that state.", "The rest of the states lies in shells that aren't named, such as most elements' outer s, or in no orbital, as between the atoms. Most metals' empty p shells aren't projected on, so their neighbours' counts and shares take in part of that weight.", "The d shell of Pu is wide enough to take in part of the neighbours' states, so its weight in the filled states can be too high.", "The remaining notes are on the crystal's structure and ground state.", "A partly filled 5f shell has several states in r²SCAN, and a calculation can end in one that is up to 0.1 eV per atom above the lowest, with another gap and another ranking of the magnetic orders.", "r²SCAN puts the filled 5f levels of plutonium too high and the empty ones too low, so the real gap may be much wider than r²SCAN's. Spin–orbit coupling, which is left out, splits the 5f bands of plutonium, and may change the band gap markedly.", "r²SCAN can choose the wrong magnetic order, or give one to a crystal that really has none."], "caution": "The crystal's structure or ground state is in some doubt; see the notes after the results.", "values": {"filled_shells": {"Pu 6d": {"electrons_per_atom": 1.8, "centre_eV": -3.12, "lower_mark_eV": -6.3, "upper_mark_eV": -1.1}, "Pu 5f": {"electrons_per_atom": 5.0, "centre_eV": -1.36, "lower_mark_eV": -3.0, "upper_mark_eV": -0.5}, "P 3p": {"electrons_per_atom": 3.5, "centre_eV": -1.71, "lower_mark_eV": -3.6, "upper_mark_eV": -0.6}, "N 2p": {"electrons_per_atom": 3.7, "centre_eV": -3.07, "lower_mark_eV": -4.2, "upper_mark_eV": -1.4}}, "shares_within_0.3_eV_of_the_valence_band_top_percent": {"Pu 5f": 72, "P 3p": 11, "N 2p": 9, "Pu 6d": 6, "the rest": 2}, "shares_within_0.3_eV_of_the_conduction_band_bottom_percent": {"Pu 5f": 89, "Pu 6d": 8, "N 2p": 1, "the rest": 2}, "shares_of_the_highest_filled_state_percent": {"Pu 5f": 75, "N 2p": 10, "Pu 6d": 10, "P 3p": 3, "the rest": 2}, "shares_of_the_lowest_empty_state_percent": {"Pu 5f": 57, "Pu 6d": 33, "N 2p": 1, "the rest": 8}, "other_spins_edge_below_the_valence_band_top_eV": 0.71, "other_spins_edge_above_the_conduction_band_bottom_eV": 0.78, "top_and_bottom_have_opposite_spins": false}, "structure": {"cell": {"a": 6.659, "c": 19.985}, "sites": [["Pu", "18f", 0.0037, 0.3526, 0.4027], ["P", "6c", 0, 0, 0.1663], ["N", "18f", 0.0068, 0.3235, 0.6237]], "relaxed_in": "r²SCAN", "starting_structure": "a calculated one from the Alexandria database"}, "ground_state": {"method": "r²SCAN", "program": "our DFT code", "energy_above_hull_meV_per_atom": 65, "magnetic_order": "ferromagnetic", "kind_of_order_is_decided_in_this_method": false}, "notes_on_the_results": {"notes": ["The remaining notes are on the crystal's structure and ground state.", "The ground state's moments on plutonium are the spins alone, without the orbital moments that spin–orbit coupling brings. The real moments on plutonium, and their order, may be quite different, or they may vanish.", "The magnetic order is undecided, since the states that were compared may fill their orbitals differently."]}, "run_times": {"this_property": ["Our DFT code, r²SCAN single point with density of states, 2 runs (14 atoms, 10×10×10 k-mesh for the density of states, spin-polarised): 2.8 min (6×6×6 k-mesh) and 22 min (8×8×8 k-mesh) on 16 vCPUs (Intel Xeon)."]}}